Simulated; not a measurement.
{"formula": "Na4Y3NpSe8", "space_group": "R-3m", "property": "band gap", "method": {"name": "HSE06, without phonons or spin–orbit coupling", "program": "dft", "known_error": "We have no test on such magnets, and in our tests on four magnetic dioxides of actinides HSE06 missed the measured gap by 0.3 eV on average."}, "notes": ["Spin–orbit coupling, which is left out, splits a partly filled f shell, and may change this gap markedly.", "The remaining notes are on the crystal's structure and ground state.", "A partly filled 5f shell has several states in r²SCAN, and a calculation can end in one that is up to 0.1 eV per atom above the lowest, with another gap and another ranking of the magnetic orders.", "The ground state's moments on neptunium are the spins alone, without the orbital moments that spin–orbit coupling brings. The real moments on neptunium, and their order, may be quite different, or they may vanish.", "r²SCAN puts the filled 5f levels of neptunium too high and the empty ones too low, so the real gap may be much wider than r²SCAN's.", "r²SCAN+rVV10 can choose the wrong magnetic order, or give one to a crystal that really has none."], "caution": "The crystal's structure or ground state is in some doubt; see the notes after the results.", "values": {"band_gap_eV": 1.96, "gap_type": null, "least_direct_gap_eV": null, "band_gap_with_spin_orbit_eV": null}, "structure": {"cell": {"a": 8.295, "c": 20.569}, "sites": [["Na", "3a", 0, 0, 0], ["Na", "9e", 0.5, 0, 0], ["Y", "9d", 0.5, 0, 0.5], ["Np", "3b", 0, 0, 0.5], ["Se", "6c", 0, 0, 0.2443], ["Se", "18h", 0.1636, 0.8364, 0.0884]], "relaxed_in": "r²SCAN+rVV10", "starting_structure": "a calculated one from the Alexandria database"}, "ground_state": {"method": "r²SCAN+rVV10", "program": "dft", "energy_above_hull_meV_per_atom": 3, "band_gap_eV": 1.12, "band_gap_with_spin_orbit_eV": 0.92, "magnetic_order": "antiferromagnetic"}, "notes_on_the_results": {"notes": ["Whether the gap is direct is left open, since the calculated cell, of 32 atoms, is nearly 8 copies of a smaller one, whose bands it folds together.", "HSE06 with spin–orbit coupling isn't set up here for magnets. The change that the coupling makes in r²SCAN+rVV10 would leave a gap of 1.76 eV, but what it does to this partly filled shell there needn't hold in HSE06.", "The remaining notes are on the crystal's structure and ground state.", "The spins lie 8.3 Å or more apart and hardly couple, so they would be paramagnetic at all but the lowest temperatures.", "The ground state's band edges weren't searched for again with spin–orbit coupling, so its gap with that may be too wide."]}, "run_times": {"this_property": ["HSE06 single point with band energies, 2 runs (32 atoms, 8 k-points, bands at 5 k-points, spin-polarised): 15 to 31 min each on 32 vCPUs (Intel Xeon).", "PBEsol+U single point, 2 runs (32 atoms, 4 k-points, spin-polarised): 70 s to 2.1 min each on 4 vCPUs (Intel Xeon).", "PBEsol+U search for the lowest filling of the orbitals (32 atoms, 4 k-points, spin-polarised, light settings): 2.1 min on 4 vCPUs (Intel Xeon).", "Together these used 25 vCPU-hours."]}}